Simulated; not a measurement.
{"formula": "TlMnPuCl6", "space_group": "P-31c", "property": "relaxed structure and formation energy", "method": {"name": "r²SCAN+U+rVV10 (U = 1.7 eV on Mn)", "program": "dft", "known_error": "On oxides and halides with a U in our tests, it missed measured formation enthalpies by 0.03 eV per atom and volumes by 2% on average."}, "notes": ["A learned potential took the relaxation's first steps, and DFT finished it. No distortion of lower symmetry was looked for, except any that an order of spins or orbitals brings, so the crystal may be unstable against one.", "The values with spin–orbit coupling rest on a further run, with no atom moved and the spins started along c. All the others leave it out. With Pa to Cm we haven't tested the coupling's effect on the formation energy against measurement, and it can differ much between functionals and between programs.", "The hull is built from a list of measured and predicted phases of these elements, in the same method. Most of those were relaxed by a learned potential and then loosely by DFT, which in a few left the potential's cell as it was.", "The energies of the metals with a U, and of O₂, F₂ and Cl₂, each have a shift that is fitted to measured formation enthalpies.", "The density takes Pu's mass number as 244.", "Our list of phases has no other structure of this formula, so none was compared.", "A partly filled 5f shell has several states in r²SCAN, and a calculation can end in one that is up to 0.1 eV per atom above the lowest, with another gap and another ranking of the magnetic orders.", "The moments on plutonium are the spins alone, without the orbital moment, which opposes the spin and is usually as large or larger. The real moments on plutonium, and their order, may be quite different, or they may vanish. With five 5f electrons plutonium's real moment is about 1 μB at most, and with six it is zero, so a larger spin here doesn't mean a larger real moment.", "Plutonium has no stable isotope, so this crystal is radioactive.", "With spin–orbit coupling a gap in r²SCAN+U+rVV10 is usually too narrow, so it needn't be nearer the real one than the gap without.", "r²SCAN+U+rVV10 can choose the wrong magnetic order, or give one to a crystal that really has none."], "caution": "Some of these results are doubtful; see the notes after them.", "structure": {"cell": {"a": 6.894, "c": 13.206}, "sites": [["Tl", "2b", 0, 0, 0], ["Mn", "2c", "1/3", "2/3", 0.25], ["Pu", "2d", "2/3", "1/3", 0.25], ["Cl", "12i", 0.0198, 0.3827, 0.1374]], "relaxed_in": "r²SCAN+U+rVV10 (U = 1.7 eV on Mn)", "before_relaxation": {"source": "a calculated one from the Alexandria database", "space_group": "P-31c", "cell": {"a": 6.941, "c": 13.882}, "sites": [["Tl", "2b", 0, 0, 0], ["Mn", "2c", "1/3", "2/3", 0.25], ["Pu", "2d", "2/3", "1/3", 0.25], ["Cl", "12i", 0.0202, 0.3806, 0.1443]]}}, "values": {"formation_energy_eV_per_atom": -1.84, "energy_above_hull_meV_per_atom": 62, "band_gap_eV": 1.08, "gap_is_direct": true, "least_direct_gap_eV": 1.08, "density_g_per_cm3": 4.37, "volume_Å3_per_atom": 30.2, "magnetic_order": "ferrimagnetic", "kind_of_order_is_decided_in_this_method": true, "net_moment_μB_per_formula_unit": 0.0, "formation_energy_with_spin_orbit_eV_per_atom": -1.808, "band_gap_with_spin_orbit_eV": 0.93, "dimensions_of_bonding": 3, "is_polar": false, "nearest_neighbours_Å": {"Mn–Cl": 2.55, "Pu–Cl": 2.72, "Tl–Cl": 3.15}, "neighbours": {"Tl": "6 Cl at 3.15 Å [TlCl₆ octahedron]", "Mn": "6 Cl at 2.55 Å [MnCl₆ octahedron, angles 85 to 97°]", "Pu": "6 Cl at 2.72 Å [PuCl₆ octahedron, angles 79 to 97°]", "Cl": "1 Mn at 2.55 Å, 1 Pu at 2.72 Å and 1 Tl at 3.15 Å"}, "shortest_distances_of_other_pairs_Å": {"Mn–Pu": 3.98}, "lowest_mixture_of_other_formulas": [{"formula": "TlMnCl3", "space_group": "Pnma", "share_of_atoms": 0.556, "formation_energy_eV_per_atom": -1.48, "structure_is_from": "the Materials Project"}, {"formula": "PuCl3", "space_group": "P6_3/m", "share_of_atoms": 0.444, "formation_energy_eV_per_atom": -2.43, "structure_is_from": "the Materials Project"}], "energy_above_that_mixture_meV_per_atom": 62}, "notes_on_the_results": {"notes": ["Through its 6 Cl, Tl shares corners with 6 Mn and 6 Pu. Through its 6 Cl, Mn shares edges with 3 Pu, and corners with 6 Tl. Through its 6 Cl, Pu shares edges with 3 Mn, and corners with 6 Tl.", "The formation energy is relative to hcp Tl, Mn's fitted energy, distorted δ-Pu (not its usual form, antiferromagnetic in r²SCAN+rVV10, unlike the real metal) and Cl₂'s fitted energy.", "A distortion to a lower symmetry strains the crystal by up to 0.3% and shifts atoms by up to 0.03 Å, which is averaged out in the structure that is given.", "Occupations of the d shells' natural orbitals, out of 1 for each spin, with U = 1.7 eV on Mn: Mn, majority 1.00 × 3, 0.99 × 2 and minority 0.09 × 2, 0.02 × 3.", "The band gap is direct, at M. Both edges of the gap belong to the spin of the negative moments. The valence bands are as high at L, to within 0.01 eV. r²SCAN puts the filled 5f levels of plutonium too high and the empty ones too low, so the real gap may be much wider than r²SCAN's, as it was by 1.5 to 2 eV in our tests of three dioxides."]}, "run_times": {"relaxation_and_ground_state": ["The learned potential PET-OMat, first guess at the structure, which DFT may not use (18 atoms): 8 s on 4 vCPUs (Intel Xeon).", "r²SCAN+U+rVV10 single point, 6 runs (18 atoms, 32 k-points, spin-polarised): from 85 s to 4.3 min (both of those: light settings) on 4 vCPUs (Intel Xeon), summing to 16 min.", "r²SCAN+U+rVV10 single point, 14 runs (spin-polarised): from 42 s to 12 min (both of those: 36 atoms, 16 k-points, light settings) on 16 vCPUs, summing to 34 min.", "r²SCAN+U+rVV10 relaxation, 8 runs (spin-polarised): from 77 s (18 atoms, 75 k-points, 2 steps) to 55 min (36 atoms, 54 k-points, 6 steps) on 16 vCPUs, summing to 1.9 h.", "r²SCAN+U+rVV10 single point with band energies, 3 runs (18 atoms, spin-polarised): from 83 s (12 k-points, bands at 16 k-points) to 3.3 min (75 k-points, bands at 59 k-points) on 16 vCPUs (Intel Xeon), summing to 7.9 min.", "r²SCAN+U+rVV10+SOC single point with band energies, 2 runs (18 atoms, 12 k-points): 6.4 min (bands at 16 k-points) and 25 min (with a search for the band edges over many further k-points) on 16 vCPUs (Intel Xeon).", "Together these used 51 vCPU-hours."]}}